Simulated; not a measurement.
{"formula": "Ba3Pt2Zn4", "space_group": "C2/m", "property": "orbital make-up of the electronic states", "method": {"name": "r²SCAN, with Löwdin's projections of the states", "program": "our DFT code", "known_error": "In our tests on 61 crystals, our DFT code and VASP agreed within 0.05 eV on a centre and 1 point on a share nine times in ten, but another choice of orbitals often changes a share by 10 to 60% of itself, and typically moves a centre by 0.1 eV, or by 0.3 for an early metal's d and 0.7 for a metal's p."}, "notes": ["Our DFT code projects the states on free atoms' orbitals, made orthogonal by Löwdin's method, and our own script averages over energy, so counts and shares are approximate.", "A shell's centre is the mean energy of the middle 80% of its filled states, over all its element's atoms, and its marks are the means around their 10% and 90% points. Its count includes its share of the bonds, so a formally empty shell has one too.", "In our tests against measurement (in arXiv:1505.05245 and arXiv:2007.11150), r²SCAN put the d states of Zn and Cd 1.6 to 3.2 eV too high.", "Energies are from the Fermi level, and states are counted down to −12 eV, or −17 for Ba 5p and Zn 3d. A shell may have gaps between its marks, so its centre is a mean and needn't be a level. Weight in a distant band can pull a mark far out, and the centre too.", "Densities of states are of both spins, and are converged to about 5%, except beside narrow peaks and in dips. Those at the Fermi level are averaged over about 0.1 eV, so beside a steep edge they take in its tail.", "The empty d shell of Ba is projected on for the shares, and not for the counts.", "The d shell of Ba is wide enough to take in part of the neighbours' states, so its weight at the Fermi level can be too high.", "These states are calculated without spin–orbit coupling, which would split Ba 5p and Pt 5d."], "caution": "Some of these results are doubtful; see the notes after them.", "values": {"filled_shells": {"Ba 5p": {"electrons_per_atom": 6.0, "centre_eV": -13.94, "lower_mark_eV": -14.3, "upper_mark_eV": -13.7}, "Pt 5d": {"electrons_per_atom": 9.5, "centre_eV": -2.9, "lower_mark_eV": -4.1, "upper_mark_eV": -2.1}, "Zn 3d": {"electrons_per_atom": 10.0, "centre_eV": -7.37, "lower_mark_eV": -7.7, "upper_mark_eV": -7.1}}, "states_at_the_fermi_level_per_eV_per_atom": 0.61, "mean_states_per_eV_per_atom_in_ranges_from_the_fermi_level": {"−1.5 to 0 eV": 0.41, "−0.3 to 0 eV": 0.6, "0 to 0.3 eV": 0.59, "0 to 1.5 eV": 0.69}, "shares_at_the_fermi_level_percent": {"Ba 5d": 49, "Pt 5d": 6, "Zn 3d": 1, "the rest": 44}, "states_at_the_fermi_level_per_eV_per_atom_of_its_element": {"Ba 5d": 0.9, "Pt 5d": 0.18, "Zn 3d": 0.008}}, "structure": {"cell": {"a": 11.877, "b": 4.388, "c": 9.701, "beta": 111.18}, "sites": [["Ba", "2a", 0, 0, 0], ["Ba", "4i", 0.3914, 0, 0.315], ["Pt", "4i", 0.3256, 0, 0.7039], ["Zn", "4i", 0.1633, 0, 0.4315], ["Zn", "4i", 0.2721, 0, 0.9377]], "relaxed_in": "r²SCAN", "starting_structure": "a calculated one from the Alexandria database"}, "ground_state": {"method": "r²SCAN", "program": "our DFT code", "energy_above_hull_meV_per_atom": 57, "magnetic_order": "none"}, "notes_on_the_results": {"notes": ["Within 1.5 eV of the Fermi level the density of states, per eV and atom and averaged over about 0.1 eV, is highest (0.78) at +0.60 eV. Within 1.5 eV of the Fermi level it is lowest (0.26) at −0.70 eV.", "The rest of the states lies in shells that aren't named, such as most elements' outer s, or in no orbital, as between the atoms. At the Fermi level it is so large that the named shells are a poor description. Most metals' empty p shells aren't projected on, so their neighbours' counts and shares take in part of that weight.", "The remaining notes are on the crystal's structure and ground state.", "Another structure of this formula, one from Alexandria in space group C2/m too but with its atoms arranged differently, lies 20 meV per atom below the crystal."]}, "run_times": {"this_property": ["Our DFT code, r²SCAN single point with density of states, 2 runs (9 atoms, 9×9×9 k-mesh, 17×17×17 k-mesh for the density of states): 92 s to 3.3 min each on 16 vCPUs.", "Of these, the runs added for the analysis of the shells (methods run: r²SCAN) used 25 vCPU-minutes.", "Of these, the runs added for the analysis of the Fermi level (methods run: r²SCAN) used 53 vCPU-minutes.", "A calculation may also rest on runs that weren't added for it."]}}